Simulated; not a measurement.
{"formula": "Ge", "space_group": "Fd-3m", "property": "the elastic constants, and the bulk, shear and Young's moduli", "method": {"name": "small strains, starting from the crystal as relaxed in optB88-vdW", "program": "VASP 6.6.1", "run_in": "optB88-vdW", "as_run": ["VASP strained the relaxed crystal, in optB88-vdW."], "in_general": "The cell is strained slightly along each independent direction, its atoms are relaxed, and the elastic constants are read from the stresses, in the ground state's own method and magnetic order. The moduli are Hill's means for a dense polycrystal at 0 K. They say how a perfect crystal gives at first, and nothing of when it yields or breaks. Our DFT code, VASP or ABINIT gives the forces and stresses, and our own scripts fit the constants to them. Outside our DFT code they also relax the atoms, and they correct VASP's stress for its cutoff."}, "notes": ["VASP strained the relaxed crystal, in optB88-vdW."], "values": {"bulk_modulus_in_GPa": 59, "shear_modulus_in_GPa": 45, "Young's_modulus_in_GPa": 108}, "structure": {"origin_choice": 2, "cell": {"a": 5.75}, "sites": [["Ge", "8a", 0.125, 0.125, 0.125]], "relaxed_in": "optB88-vdW", "starting_structure": "a measured one from the Crystallography Open Database"}, "notes_on_the_results": {"notes": ["Elastic constants in GPa (atoms relaxed under strains of about 2%): C₁₁ = 103, C₁₂ = 37.3, C₄₄ = 55.6.", "A polycrystal, by Hill's mean: bulk modulus 59.3 GPa, shear modulus 45.1 GPa, Young's modulus 108 GPa, Poisson's ratio 0.20."]}, "run_times": {"this_calculation": ["The learned potential PET-OMat, finite-difference Hessian to precondition DFT's relaxation, 2 runs (2 atoms): 7 s each on 4 vCPUs (AMD EPYC).", "VASP, optB88-vdW relaxation in a fixed cell for the elastic constants, 2 runs (2 atoms, 20×20×20 k-mesh): 2.4 min (2 steps) and 3.4 min (3 steps) on 16 vCPUs.", "Together these used 94 vCPU-minutes."]}}